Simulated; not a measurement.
{"formula": "Lu2BiO2", "space_group": "I4/mmm", "property": "surface energy and work function", "of": {"face": "(1 0 1)", "terminations": ["Bi, with O at 0.91 Å beneath it as cut", "O, with Lu at 0.30 Å beneath it as cut"]}, "method": {"name": "r²SCAN on a slab", "program": "dft", "known_error": "In our r²SCAN tests, work functions were 0.2 eV too low on average and up to 0.7 (37 faces of 16 crystals), and five elements' mean surface energies within 21% of measurement; compounds' are untested."}, "notes": ["The surface stress is rough: in our test on one face of a metal, it went from 0.8 to 1.9 N/m with the mesh and the thickness.", "The cut breaks 15.3 Lu–Bi (3.49 Å), 7.7 Lu–Lu (3.44 Å) and 7.7 Lu–O (2.18 Å) bonds per nm², for the two new faces together.", "The slab's two sides differ, so its energy and stress are their means, and any pair of numbers is in the order of the terminations.", "The slab is bare and stoichiometric. A learned potential (PET-OMat) chose its cut and starting positions, from which r²SCAN relaxed it, with its middle held. A reconstruction may have been missed, and no other thickness was tried.", "The values leave out spin–orbit coupling."], "caution": "Some of these results are doubtful; see the notes after them.", "structure": {"cell": {"a": 3.791, "c": 13.222}, "sites": [["Lu", "4e", 0, 0, 0.3313], ["Bi", "2a", 0, 0, 0], ["O", "4d", 0, 0.5, 0.25]], "relaxed_in": "r²SCAN", "starting_structure": "a guess, made by putting other elements into another crystal's structure, and relaxing or resizing it with learned potentials", "slab": {"atoms": 20, "thickness_A": 14.6, "surface_cell": {"a": 3.79, "b": 7.13, "gamma": 105.4}}}, "values": {"mean_surface_energy_J_per_m2": 0.99, "work_function_eV": [3.79, 2.39], "mean_tensile_surface_stress_averaged_over_directions_N_per_m": 0.3, "outer_atoms_move_out_from_slab_middle_A": [{"Bi": -0.64}, {"O": 0.04}]}, "ground_state": {"method": "r²SCAN", "program": "dft", "energy_above_hull_meV_per_atom": 0, "magnetic_order": "none"}, "notes_on_the_results": {"notes": ["The final run, on a finer mesh than the relaxation's, leaves forces of up to 0.11 eV/Å, so the moves are rough.", "Another cut of this face gives 0.9 J/m²."]}, "run_times": {"this_property": ["The learned potential PET-OMat, first guess at the structure, which DFT may not use (5 atoms): 10 s on 4 vCPUs (AMD EPYC).", "The learned potential PET-OMat, screening and relaxations of candidate slabs, 3 runs (at most 112 atoms): from 27 s (1 face) to 2.7 min (12 faces) on 16 vCPUs, summing to 3.6 min.", "r²SCAN relaxation in a fixed cell, 5 runs (cell with vacuum): from 27 s (20 atoms, 50 k-points, 7 steps) to 92 s (40 atoms, 30 k-points, 6 steps) on 16 vCPUs (AMD EPYC), summing to 4.7 min.", "r²SCAN single point, 8 runs: from 16 s (10 atoms, 1,210 k-points) to 98 s (40 atoms, 64 k-points, cell with vacuum) on 16 vCPUs (AMD EPYC), summing to 6.4 min.", "r²SCAN single point, 2 runs (5 atoms): 70 s (2,415 k-points) and 84 s (2,160 k-points) on 4 vCPUs (AMD EPYC).", "Together these used 4.1 vCPU-hours.", "These runs were for 5 cuts of its faces together."]}}